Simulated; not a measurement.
{"formula": "Tm(OH)2Cl", "space_group": "P2_1/m", "property": "Seebeck coefficient against doping and temperature", "of": {"carriers": "electrons"}, "method": {"name": "Boltzmann equation at a constant relaxation time, on HSE06's bands without spin–orbit coupling, as our own script fitted them to its levels and r²SCAN's", "program": "Our DFT code and BoltzTraP2 26.3.1", "known_error": "In our only tests with gaps over 1 eV in r²SCAN, on three oxides and TiCoSb, whose gaps reach 2.2 eV, it fell short of all 14 measured coefficients, typically by a third. Those tests were with spin–orbit coupling."}, "notes": ["BoltzTraP2 interpolated the bands from 187 k-points that symmetry leaves distinct, and misses further points near the edges by about 1 meV.", "Each mass is that of one parabolic band with as many electrons and the same conductivity or Seebeck coefficient.", "The values without an axis are for grains of all orientations side by side. In so low a symmetry the axes are the conductivity's principal ones, which are found anew at each doping and temperature.", "While one sign of carrier conducts, the coefficient depends on how the relaxation time changes with energy, and not on its length. The second set of values has scattering in proportion to the density of states, which in doped crystals missed measurements by more, nearly always falling short, and sometimes had the wrong sign.", "The highest power factor is sought among the dopings of 10¹⁷ to 10²¹ per cm³ that give the coefficient the carriers' own sign, and leave the Fermi level within 0.5 eV of the gap.", "Doping only moves the Fermi level in the static crystal's bands, which is crude at 10²¹ per cm³. Phonon drag and polarons are left out, and whether the crystal can be so doped or so heated isn't calculated.", "The remaining notes are on the crystal's structure and ground state.", "Tm is calculated as trivalent, with its 4f electrons held in the core, so their moment and levels are left out. Its PAW file is pslibrary's, regenerated with an added f projector that was set by agreement with VASP.", "Tm's empty 4f level may really lie below the conduction band, and narrow the gap.", "The gap in r²SCAN+rVV10 is usually too narrow, unless a real 4f level lies inside it."], "caution": "Some of these results are doubtful; see the notes after them.", "values": {"net_doping_per_cm3": [1e+18, 1e+19, 1e+20, 1e+21], "seebeck_coefficient_microvolt_per_K": {"300 K": [-490, -295, -122, -39], "600 K": [-586, -389, -201, -73], "900 K": [-645, -448, -256, -101]}, "seebeck_coefficient_with_scattering_by_density_of_states_microvolt_per_K": {"300 K": [-436, -243, -82, -11], "600 K": [-526, -329, -144, -29], "900 K": [-579, -382, -191, -48]}, "seebeck_coefficient_by_axis_microvolt_per_K": {"best conducting": {"300 K": [-489, -294, -122, -42], "600 K": [-585, -388, -201, -76], "900 K": [-646, -449, -257, -101]}, "second": {"300 K": [-493, -298, -126, -40], "600 K": [-591, -394, -207, -74], "900 K": [-651, -453, -261, -105]}, "third": {"300 K": [-486, -291, -118, -25], "600 K": [-575, -378, -189, -55], "900 K": [-629, -431, -238, -86]}}, "conductivity_over_relaxation_time_1e18_per_ohm_m_s": {"300 K": [0.029, 0.29, 2.8, 22], "600 K": [0.027, 0.27, 2.6, 21], "900 K": [0.025, 0.25, 2.4, 20]}, "conductivity_over_relaxation_time_by_axis_1e18_per_ohm_m_s": {"best conducting": {"300 K": [0.038, 0.37, 3.6, 29], "600 K": [0.035, 0.34, 3.3, 28], "900 K": [0.032, 0.32, 3.1, 27]}, "second": {"300 K": [0.034, 0.34, 3.4, 28], "600 K": [0.033, 0.33, 3.2, 27], "900 K": [0.031, 0.31, 3.0, 26]}, "third": {"300 K": [0.016, 0.16, 1.5, 8.9], "600 K": [0.014, 0.14, 1.3, 8.5], "900 K": [0.012, 0.12, 1.2, 8.0]}}, "fermi_level_above_the_conduction_band_bottom_eV": {"300 K": [-0.08, -0.02, 0.07, 0.3], "600 K": [-0.22, -0.1, 0.04, 0.29], "900 K": [-0.39, -0.21, -0.02, 0.27]}, "conductivity_mass_in_electron_masses": {"300 K": [0.96, 0.96, 1.0, 1.3], "600 K": [1.0, 1.0, 1.1, 1.3], "900 K": [1.1, 1.1, 1.2, 1.4]}, "seebeck_mass_in_electron_masses": {"300 K": [0.97, 0.98, 1.0, 1.3], "600 K": [1.0, 1.0, 1.0, 1.2], "900 K": [1.1, 1.1, 1.1, 1.2]}, "highest_power_factor_over_relaxation_time_1e10_W_per_m_K2_s": {"300 K": 4.2, "600 K": 12, "900 K": 22}, "doping_at_that_power_factor_per_cm3": {"300 K": 9e+19, "600 K": 3e+20, "900 K": 5e+20}, "seebeck_coefficient_at_that_power_factor_microvolt_per_K": {"300 K": -130, "600 K": -121, "900 K": -136}, "gap_of_these_bands_eV": 6.27}, "structure": {"cell": {"a": 6.102, "b": 3.512, "c": 6.523, "beta": 105.54}, "sites": [["Tm", "2e", 0.2183, 0.25, 0.3917], ["O", "2e", 0.0454, 0.25, 0.6603], ["O", "2e", 0.6048, 0.25, 0.408], ["H", "2e", 0.1375, 0.25, 0.8066], ["H", "2e", 0.6255, 0.25, 0.2658], ["Cl", "2e", 0.7281, 0.25, 0.9256]], "relaxed_in": "r²SCAN+rVV10", "starting_structure": "a measured one from the Crystallography Open Database"}, "ground_state": {"method": "r²SCAN+rVV10", "program": "our DFT code", "energy_above_hull_meV_per_atom": 0, "magnetic_order_without_4f_moments": "none"}, "notes_on_the_results": {"notes": ["The bands are r²SCAN's, corrected by a fit to HSE06's own levels at 66 k-points. Near the edges the fit misses a point that is left out of it by about 4 meV, on average.", "The bands have a gap of 6.27 eV, against a gap of 5.31 eV in r²SCAN. The 4f electrons of Tm are held in the core. That leaves out their moments, which would scatter the carriers, and their levels, which may lie in the gap and trap them.", "Within 0.3 eV of their bottom, the conduction bands have minima at Γ (one valley).", "These bands leave out spin–orbit coupling, which our DFT code can't give with the PAW files that we made to hold 4f in the core. It would change the coefficient wherever it splits or moves a band's edge. In VASP's r²SCAN, the bands have a gap of 5.28 eV with it, and a gap of 5.32 eV without."]}, "run_times": {"this_property": ["Our DFT code, r²SCAN single point, 2 runs (12 atoms): 14 s (72 k-points) and 14 s (294 k-points) on 4 vCPUs (Intel Xeon).", "Our DFT code, r²SCAN single point with band energies (12 atoms, 72 k-points, bands at 137 k-points): 6 s on 16 vCPUs (Intel Xeon).", "Our DFT code, r²SCAN single point with band energies, 5 runs (12 atoms, 72 k-points): from 10 s (bands at 5 k-points) to 24 s (bands at 117 k-points) on 4 vCPUs (Intel Xeon), summing to 76 s.", "Gaussian-process model of a hybrid's correction to the bands, 3 runs: 1 to 2 s each on 4 vCPUs (AMD EPYC), summing to 4 s.", "Our DFT code, HSE06 single point with band energies, 2 runs (12 atoms, 48 k-points, light settings): 2.3 min (bands at 20 k-points) and 4.3 min (bands at 28 k-points) on 16 vCPUs (Intel Xeon).", "BoltzTraP2, band interpolation and Boltzmann transport (12 atoms, 7 bands, 187 irreducible k-points): 4 s on 4 vCPUs (AMD EPYC).", "BoltzTraP2, band interpolation and search for valleys (12 atoms, 7 bands, 187 irreducible k-points): 2 s on 4 vCPUs (AMD EPYC).", "Together these used 1.9 vCPU-hours."]}}